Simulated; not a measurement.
{"formula": "CeYTe6", "space_group": "Amm2", "property": "plasma frequency and Fermi velocity", "method": {"name": "r²SCAN+rVV10", "program": "The DFT code and BoltzTraP2 26.3.1", "known_error": "In our tests on 28 metals, its plasma frequencies missed the measured ones by 13% in the median and were mostly too high, most of all in the magnets Fe and FeSn, at 1.7 and 2.6 times the measured."}, "notes": ["BoltzTraP2 interpolated the bands from 7543 irreducible k-points. The sums over the Fermi surface are at 300 K, without spin–orbit coupling. The plasma frequency is Drude's, unscreened. All electrons are taken to have one mean free path λ, which isn't calculated. Correlations that make electrons heavier are left out.", "These are the figures of the magnetic order that is given, and can change much with that order.", "Where Ce's 4f states lie at the Fermi level, their correlation can make the real velocity and plasma frequency far lower.", "The remaining notes are on the crystal's structure and ground state.", "r²SCAN leaves the 4f electron of trivalent Ce at the Fermi level, which can make an insulator a metal. A partly filled 4f shell has several states in r²SCAN, and a calculation can end in one that is up to 0.1 eV per atom above the lowest.", "r²SCAN+rVV10 can give a metal moments that are too large, or that the real one lacks, and can choose the wrong order."], "caution": "The crystal's structure or ground state is in some doubt; see the notes after the results.", "structure": {"cell": {"a": 4.378, "b": 4.336, "c": 25.846}, "sites": [["Ce", "2a", 0, 0, 0], ["Y", "2b", 0.5, 0, 0.3385], ["Te", "2a", 0, 0, 0.2422], ["Te", "2a", 0, 0, 0.5981], ["Te", "2a", 0, 0, 0.8735], ["Te", "2b", 0.5, 0, 0.0981], ["Te", "2b", 0.5, 0, 0.4632], ["Te", "2b", 0.5, 0, 0.7426]], "relaxed_in": "r²SCAN+rVV10", "starting_structure": "a calculated one from the Alexandria database"}, "values": {"plasma_frequency_eV": 5.33, "rms_fermi_velocity_1e5_m_per_s": 9.49, "resistivity_times_mean_free_path_1e-16_ohm_m2": 21.3, "lowest_plasma_frequency_eV": 0.46, "highest_plasma_frequency_eV": 6.56, "resistivity_times_mean_free_path_along_best_axis_1e-16_ohm_m2": 14.1, "resistivity_times_mean_free_path_along_worst_axis_1e-16_ohm_m2": null, "spin_polarisation_of_current_percent": -23}, "ground_state": {"method": "r²SCAN+rVV10", "program": "dft", "energy_above_hull_meV_per_atom": 4, "magnetic_order": "ferromagnetic", "kind_of_order_is_decided_in_this_method": false}, "notes_on_the_results": {"notes": ["The plasma frequency is 6.56 eV along a, 6.48 along b and 0.46 along c, with a root mean square of 5.33.", "The resistivity times λ is 14.1 × 10⁻¹⁶ Ω m² along a, 14.5 along b and 1800 along c, with a harmonic mean of 21.3. A product of over 999 isn't given as a value, since it is only rough, and the k-mesh's noise can make it far too low.", "The mean plasma frequency is 3.31 eV for the majority spin and 4.18 eV for the minority spin, which add in squares. In these sums the two spins have 0.28 and 0.09 states per eV and atom, with root-mean-square velocities of 6.82 and 14.7 × 10⁵ m/s. With one relaxation time, the current's spin polarisation is 23%, in favour of the minority spin.", "The remaining notes are on the crystal's structure and ground state.", "The magnetic order is undecided, since the lowest states are too close to rank with confidence."]}, "run_times": {"this_property": ["r²SCAN+rVV10 single point with band energies, 21 runs (8 atoms, 480 k-points, spin-polarised): from 31 s (bands at 440 k-points) to 2.8 min (bands at 943 k-points) on 16 vCPUs, summing to 23 min.", "BoltzTraP2, band interpolation and Boltzmann transport, 5 runs (8 atoms, 11 bands): from 11 s (85 irreducible k-points) to 63 s (2,760 irreducible k-points) on 4 vCPUs (AMD EPYC), summing to 2.0 min.", "BoltzTraP2, band interpolation and Boltzmann transport (8 atoms, 11 bands, 7,543 irreducible k-points): 3.5 min on 32 vCPUs (AMD EPYC).", "Together these used 8.1 vCPU-hours."]}}